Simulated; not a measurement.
{"formula": "CdAlCl4", "space_group": "P-1", "property": "Seebeck coefficient against doping and temperature", "of": {"carriers": "holes"}, "method": {"name": "Boltzmann equation at a constant relaxation time, on r²SCAN's bands with spin–orbit coupling and without rVV10", "program": "The DFT code and BoltzTraP2 26.3.1", "known_error": "In our only tests with gaps over 1 eV in r²SCAN, on three oxides and TiCoSb, whose gaps reach 2.2 eV, it fell short of all 14 measured coefficients, typically by a third. Our checks add no k-points between the lines that a note describes, so a value can occasionally be off by several times what they show, above all where many bands cross near an edge, as in a supercell."}, "notes": ["Each mass is that of one parabolic band with as many holes and the same conductivity or Seebeck coefficient.", "The values without an axis are for grains of all orientations side by side. In so low a symmetry the axes are the conductivity's principal ones, which are found anew at each doping and temperature.", "While one sign of carrier conducts, the coefficient depends on how the relaxation time changes with energy, and not on its length. The second set of values has scattering in proportion to the density of states, which in doped crystals missed measurements by more, nearly always falling short, and sometimes had the wrong sign.", "The highest power factor is sought among the dopings of 10¹⁷ to 10²¹ per cm³ that give the coefficient the carriers' own sign, and leave the Fermi level within 0.5 eV of the gap.", "Doping only moves the Fermi level in the static crystal's bands, which is crude at 10²¹ per cm³. Phonon drag and polarons are left out, and whether the crystal can be so doped or so heated isn't calculated.", "The remaining notes are on the crystal's structure and ground state.", "The gap of a halide in r²SCAN+rVV10 is typically 25 to 35% too narrow, by our tests."], "caution": "Some of these results are doubtful; see the notes after them.", "values": {"net_doping_per_cm3": [1e+18, 1e+19, 1e+20, 1e+21], "seebeck_coefficient_microvolt_per_K": {"300 K": [748, 550, 352, 155], "600 K": [782, 583, 384, 180], "900 K": [789, 590, 391, 185]}, "seebeck_coefficient_with_scattering_by_density_of_states_microvolt_per_K": {"300 K": [746, 549, 356, 201], "600 K": [842, 644, 445, 248], "900 K": [852, 654, 455, 250]}, "seebeck_coefficient_by_axis_microvolt_per_K": {"best conducting": {"300 K": [731, 533, 335, 141], "600 K": [773, 574, 376, 174], "900 K": [784, 585, 386, 181]}, "second": {"300 K": [773, 574, 376, 175], "600 K": [794, 596, 396, 189], "900 K": [795, 597, 397, 189]}, "third": {"300 K": [753, 554, 356, 154], "600 K": [780, 582, 383, 177], "900 K": [789, 590, 391, 186]}}, "conductivity_over_relaxation_time_1e18_per_ohm_m_s": {"300 K": [0.0044, 0.044, 0.43, 3.9], "600 K": [0.0035, 0.035, 0.35, 3.3], "900 K": [0.0031, 0.031, 0.31, 2.9]}, "conductivity_over_relaxation_time_by_axis_1e18_per_ohm_m_s": {"best conducting": {"300 K": [0.0067, 0.067, 0.66, 5.6], "600 K": [0.0049, 0.049, 0.49, 4.5], "900 K": [0.0042, 0.042, 0.42, 3.9]}, "second": {"300 K": [0.0041, 0.041, 0.41, 4.0], "600 K": [0.0038, 0.038, 0.38, 3.7], "900 K": [0.0035, 0.035, 0.35, 3.4]}, "third": {"300 K": [0.0023, 0.023, 0.23, 2.0], "600 K": [0.0019, 0.019, 0.19, 1.7], "900 K": [0.0016, 0.016, 0.16, 1.5]}}, "fermi_level_below_the_valence_band_top_eV": {"300 K": [-0.17, -0.11, -0.05, 0.02], "600 K": [-0.38, -0.26, -0.14, -0.01], "900 K": [-0.6, -0.42, -0.24, -0.04]}, "conductivity_mass_in_electron_masses": {"300 K": [6.4, 6.5, 6.5, 7.2], "600 K": [8.0, 8.0, 8.0, 8.5], "900 K": [9.1, 9.1, 9.1, 9.6]}, "seebeck_mass_in_electron_masses": {"300 K": [7.2, 7.2, 7.1, 6.4], "600 K": [4.7, 4.7, 4.6, 4.0], "900 K": [3.3, 3.3, 3.2, 2.8]}, "highest_power_factor_over_relaxation_time_1e10_W_per_m_K2_s": {"300 K": 9.7, "600 K": 11, "900 K": 10}, "doping_at_that_power_factor_per_cm3": {"300 K": 7e+20, "600 K": 9e+20, "900 K": 9e+20}, "seebeck_coefficient_at_that_power_factor_microvolt_per_K": {"300 K": 188, "600 K": 194, "900 K": 200}, "gap_of_these_bands_eV": 3.36}, "structure": {"cell": {"a": 6.383, "b": 6.413, "c": 9.267, "alpha": 76.61, "beta": 83.77, "gamma": 60.19}, "sites": [["Cd", "2i", 0.0101, 0.0444, 0.356], ["Al", "2i", 0.3345, 0.4158, 0.2578], ["Cl", "2i", 0.028, 0.7682, 0.1715], ["Cl", "2i", 0.3171, 0.1411, 0.1688], ["Cl", "2i", 0.3334, 0.3343, 0.4923], ["Cl", "2i", 0.3417, 0.5701, 0.8249]], "relaxed_in": "r²SCAN+rVV10", "starting_structure": "a calculated one from the Materials Project"}, "ground_state": {"method": "r²SCAN+rVV10", "program": "dft", "energy_above_hull_meV_per_atom": 12, "magnetic_order": "none"}, "notes_on_the_results": {"notes": ["The holes are so heavy that they may hop rather than move in bands, which the calculation assumes.", "The bands have a gap of 3.36 eV, against a gap of 3.36 eV without spin–orbit coupling.", "Within 0.3 eV of their top, the valence bands have maxima at the zone-boundary point k = (0, 0.5, 0) (one valley) and at the zone-boundary point k = (0.5, 0, −0.5) (one valley, 0.03 eV lower). Here k is in the reciprocal axes of the conventional cell. Valleys with a barrier of under 15 meV between them count as one. Where two bands cross, the interpolation can make the crossing look like a valley.", "The sums count the calculated bands' states within 1.2 eV of the band edges, with BoltzTraP2's limit on the Fermi function's argument (fd._FD_XMAX) set to 60. For the second set, our script finds the mean squared velocity at each energy in bins of 0.005 meV, on up to eight randomly shifted k-meshes.", "BoltzTraP2 interpolated the bands from 852 k-points that symmetry leaves distinct, and misses further points near the edges by about 1 meV. The crystal's lattice planes lie up to 9.0 Å apart, so each k-point near a band edge was put on a line of 16 across the zone, at right angles to those planes. As a check, the sums were repeated with lines of half as many, and with a Fourier series that is smoother from one line to the next, each time with other random shifts. That changes the given tables of Seebeck coefficients and conductivities by 1% or less, with a coefficient's size taken as at least 86 μV/K and at most 500."]}, "run_times": {"this_property": ["r²SCAN single point (12 atoms, 32 k-points): 10 s on 4 vCPUs (AMD EPYC).", "r²SCAN single point (12 atoms, 144 k-points): 8 s on 16 vCPUs (AMD EPYC).", "r²SCAN single point with band energies, 2 runs (12 atoms, 32 k-points): 7 s (bands at 44 k-points) and 15 s (bands at 145 k-points) on 16 vCPUs (AMD EPYC).", "r²SCAN+SOC single point with band energies, 2 runs (12 atoms, 32 k-points): 24 s (bands at 74 k-points) and 33 s (bands at 156 k-points) on 16 vCPUs (AMD EPYC).", "r²SCAN+SOC single point with band energies, 3 runs (12 atoms, 32 k-points): from 46 s to 97 s (both of those: bands at 223 k-points) on 16 vCPUs (Intel Xeon), summing to 3.5 min.", "BoltzTraP2, band interpolation and Boltzmann transport, 3 runs (12 atoms, 2 bands): from 7 s (428 irreducible k-points) to 15 s (852 irreducible k-points) on 4 vCPUs (AMD EPYC), summing to 35 s.", "BoltzTraP2, band interpolation and search for valleys (12 atoms, 2 bands, 190 irreducible k-points): 2 s on 4 vCPUs (AMD EPYC).", "Together these used 83 vCPU-minutes."]}}